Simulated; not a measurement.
{"formula": "CuMnCl5", "space_group": "C2/c", "property": "band gap", "method": {"name": "HSE06, without phonons or spin–orbit coupling", "program": "dft", "known_error": "In our tests on 44 magnetic insulators of 3d metals, HSE06 missed the measured gap, mostly an edge of absorption, by 0.7 eV on average, and was usually too wide."}, "notes": ["The least direct gap is taken within one spin.", "HSE06 can hold up moments and open a false gap in a compound that is really a metal, as many with one d electron or a mixed valence are.", "Coordinates of k are in the reciprocal axes of the conventional cell.", "The remaining notes are on the crystal's structure and ground state.", "r²SCAN binds monovalent Cu in halides too weakly against divalent Cu and the metal, by 0.3 to 0.5 eV for each Cu atom in our tests against measurement. So it makes the real CuCl, CuBr and CuI unstable, and halides with less Cu too stable.", "r²SCAN+U+rVV10 can choose the wrong magnetic order, or give one to a crystal that really has none."], "caution": "The crystal's structure or ground state is in some doubt; see the notes after the results.", "structure": {"cell": {"a": 6.576, "b": 11.561, "c": 8.899, "beta": 110.64}, "sites": [["Cu", "4e", 0, 0.2314, 0.25], ["Mn", "4c", 0.25, 0.25, 0], ["Cl", "4e", 0, 0.8342, 0.25], ["Cl", "8f", 0.0363, 0.3591, 0.4468], ["Cl", "8f", 0.1651, 0.1012, 0.1386]], "relaxed_in": "r²SCAN+U+rVV10 (U = 1.7 eV on Mn)", "starting_structure": "a calculated one from the Alexandria database"}, "values": {"band_gap_eV": 0.91, "gap_type": "indirect", "valence_top_at": "Γ", "conduction_bottom_at": "zone-boundary point k = (0, 1, 0)", "least_direct_gap_eV": 0.99, "least_direct_gap_at": "zone-boundary point k = (0, 1, 0)", "sizes_of_the_largest_moments_within_atomic_spheres_μB": {"Mn": 3.77, "Cu": 0.65, "Cl": 0.12}}, "ground_state": {"method": "r²SCAN+U+rVV10", "program": "dft", "energy_above_hull_meV_per_atom": 58, "band_gap_eV": 0.05, "magnetic_order": "ferrimagnetic", "kind_of_order_is_decided_in_this_method": false}, "notes_on_the_results": {"notes": ["Both edges belong to the majority spin.", "The remaining notes are on the crystal's structure and ground state.", "The magnetic order is undecided, since the lowest states are too close to rank with confidence."]}, "run_times": {"this_property": ["HSE06 single point, 2 runs (14 atoms, 24 k-points, spin-polarised): 36 to 37 s each on 16 vCPUs (Intel Xeon).", "PBEsol+U single point, 2 runs (14 atoms, 12 k-points, spin-polarised): 4 s each on 4 vCPUs (AMD EPYC).", "PBEsol+U search for the lowest filling of the orbitals (14 atoms, 12 k-points, spin-polarised, light settings): 5 s on 4 vCPUs (AMD EPYC).", "HSE06 single point with band energies (14 atoms, 24 k-points, bands at 5 k-points, spin-polarised): 41 s on 16 vCPUs (Intel Xeon).", "Together these used 31 vCPU-minutes."]}}